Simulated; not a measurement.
{"formula": "Ba2FeTaO6", "space_group": "Fm-3m", "property": "surface energy and band edges", "of": {"face": "(1 1 0)", "termination": "half a plane of O, with Ba2FeTaO2 at 1.41 Å beneath it as cut"}, "method": {"name": "r²SCAN+U (U = 2.5 eV on Fe) on a slab, with HSE06 for the band edges that are marked so", "program": "dft", "known_error": "Magnets with a gap are untested, and on ten faces of other crystals ionisation energies were on average 0.8 eV too low in r²SCAN and 0.4 eV off in HSE06, and up to 1.7 and 1.1 too low. No slab in those tests had a U."}, "notes": ["The slab was started in the crystal's magnetic order, and no other was tried at the face.", "The band edges are the crystal's own, and leave out the face's states in the gap.", "The moments are sizes, for each element's outermost atoms, however deep those lie. Each is within a sphere whose radius is about 0.4 of its atom's shortest bond, so a change in that bond at the face changes the value by that alone.", "The cut leaves half of one plane on each side, and a face that ends in a whole plane can have very different values.", "The cut breaks 25.7 Ba–O (2.87 Å) and 8.6 Fe–O (2.06 Å) bonds per nm², for the two new faces together.", "With a U, the d or f electrons at a face may have several states, and no other was sought.", "The slab is bare and stoichiometric. A learned potential (PET-OMat) chose its cut and starting positions, from which r²SCAN+U relaxed it, with its middle held. A reconstruction may have been missed.", "The values leave out spin–orbit coupling.", "The remaining notes are on the crystal's structure and ground state.", "In our tests on oxides, the gap in r²SCAN with a U missed measured ones by 0.5 eV on average, and was about as often too wide as too narrow.", "r²SCAN+U can choose the wrong magnetic order, or give one to a crystal that really has none."], "values": {"surface_energy_J_per_m2": 1.24, "ionisation_energy_eV": 6.43, "electron_affinity_eV": 3.91, "ionisation_energy_hse06_eV": 7.13, "electron_affinity_hse06_eV": 3.69, "gap_at_face_eV": 2.09, "filled_surface_states_above_valence_top_eV": 0.43, "tensile_surface_stress_averaged_over_directions_N_per_m": 0.4, "outer_atoms_move_out_from_slab_middle_A": {"O": -0.11}, "moment_within_spheres_of_topmost_atoms_μB": {"Fe": 3.7}, "their_moment_within_spheres_in_the_crystal_μB": {"Fe": 4.05}}, "structure": {"cell": {"a": 8.119}, "sites": [["Ba", "8c", 0.25, 0.25, 0.25], ["Fe", "4a", 0, 0, 0], ["Ta", "4b", 0.5, 0.5, 0.5], ["O", "24e", 0.2538, 0, 0]], "relaxed_in": "r²SCAN+U (U = 2.5 eV on Fe)", "starting_structure": "a calculated one from the Materials Project", "slab": {"atoms": 120, "thickness_A": 17.2, "surface_cell": {"a": 9.94, "b": 9.94, "gamma": 109.5}}}, "ground_state": {"method": "r²SCAN+U", "program": "dft", "energy_above_hull_meV_per_atom": 0, "magnetic_order": "antiferromagnetic"}, "run_times": {"this_property": ["The learned potential PET-OMat, first guess at the structure, which DFT may not use (20 atoms): 10 s on 4 vCPUs (AMD EPYC).", "The learned potential PET-OMat, screening and relaxations of candidate slabs, 4 runs: from 74 s (at most 96 atoms, 1 face) to 5.3 min (at most 200 atoms, 3 faces) on 16 vCPUs, summing to 9.5 min.", "r²SCAN+U single point, 14 runs (spin-polarised): from 25 s (60 atoms, 6 k-points, cell with vacuum) to 3.0 min (120 atoms, 12 k-points, cell with vacuum) on 16 vCPUs (AMD EPYC), summing to 19 min.", "r²SCAN+U single point, 2 runs (20 atoms, spin-polarised): 28 s (81 k-points) and 33 s (48 k-points) on 4 vCPUs (AMD EPYC).", "r²SCAN+U relaxation in a fixed cell, 8 runs (spin-polarised, cell with vacuum): from 50 s (60 atoms, 6 k-points, 7 steps) to 3.0 min (120 atoms, 4 k-points, 7 steps) on 16 vCPUs (AMD EPYC), summing to 14 min.", "r²SCAN+U single point with band energies, 4 runs (spin-polarised, cell with vacuum): from 3.1 min (100 atoms, 8 k-points, bands at 18 k-points) to 5.8 min (120 atoms, 12 k-points, bands at 18 k-points) on 16 vCPUs (AMD EPYC), summing to 18 min.", "r²SCAN+U single point with band energies (20 atoms, 32 k-points, bands at 1 k-point, spin-polarised): 14 s on 4 vCPUs (AMD EPYC).", "HSE06 single point (20 atoms, 32 k-points, spin-polarised): 31 s on 16 vCPUs (AMD EPYC).", "HSE06 single point, 4 runs (spin-polarised, cell with vacuum): from 4.2 min (60 atoms, 6 k-points) to 15 min (80 atoms, 6 k-points) on 16 vCPUs (AMD EPYC), summing to 30 min.", "Together these used 25 vCPU-hours.", "These runs were for 4 cuts of its faces together."]}}